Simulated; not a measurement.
{"formula": "SrIrIn4", "space_group": "Pmma", "property": "optical response and colour of a metal", "method": {"name": "r²SCAN", "program": "dft", "known_error": "In our tests on 21 metals, its reflectance near 633 nm missed the measured one by 4 percentage points in the median, but by 19 to 28 in copper, TiN and AuAl₂, and in an earlier test by 38 in VN."}, "notes": ["The spectrum is that of independent particles, without local fields or spin–orbit coupling. The free electrons' damping isn't calculated, but taken as 0.1 eV. The transitions between bands are smeared by 0.1 eV, and their lifetimes, which would smooth peaks and dips, are left out.", "A reflectance is a flat surface's at normal incidence, and the colour is that of its mirror reflection in daylight. They and ε are means over polarisations. The film is free-standing and has that mean ε, and the sunlight is AM1.5G. The sphere is far smaller than the wavelength, and a value for a range is a mean over photon energy.", "The lowest plasmon is taken as the first energy at which ε₁ rises through zero with an ε₂ under 2, or under 5 if that zero is sharp. The strongest peak of energy loss can lie far higher. Over 8 eV ε₁ often grazes zero, so the plasmon can be many eV wide, and another zero could have counted. Its energy hasn't been tested against measurement."], "values": {"unscreened_plasma_energy_of_free_electrons_eV": 3.43, "least_unscreened_plasma_energy_over_polarisations_eV": 2.95, "polarisation_of_plasmon_and_onset": "along b", "lowest_plasmon_eV": 12.3, "interband_onset_eV": null, "reflectance_percent": {"450 nm": 59, "550 nm": 62, "633 nm": 61, "650 nm": 60}, "permittivity_at_633_nm": {"ε1": 1.9, "ε2": 34}, "interband_ε2": {"0.5 eV": 27, "0.75 eV": 13, "1 eV": 19, "1.25 eV": 21, "1.5 eV": 32, "2 eV": 33, "3 eV": 13, "5 eV": 7.0}, "colour_CIELAB": {"L*": 83, "a*": -2, "b*": 3, "C*": 3}, "sunlight_absorbed_by_an_opaque_piece_percent": 43, "daylight_through_a_10_nm_film_percent": 15, "width_of_hyperbolic_range_eV": 0.0, "absorption_of_a_small_sphere_in_water_um2_per_um3": {"400 to 700 nm": 13, "700 to 1350 nm": 3.3}, "mean_interband_ε2_from_800_to_2500_nm": 20}, "structure": {"cell": {"a": 8.696, "b": 4.346, "c": 7.694}, "sites": [["Sr", "2e", 0.25, 0, 0.3949], ["Ir", "2e", 0.25, 0, 0.811], ["In", "2a", 0, 0, 0], ["In", "2f", 0.25, 0.5, 0.0589], ["In", "4j", 0.0671, 0.5, 0.6919]], "relaxed_in": "r²SCAN", "starting_structure": "a calculated one from the Materials Project"}, "ground_state": {"method": "r²SCAN", "program": "dft", "energy_above_hull_meV_per_atom": 0, "magnetic_order": "none"}, "notes_on_the_results": {"notes": ["The free electrons' plasma energy is 3.43 eV (3.0 along a, 4.2 along b and 3.0 along c). The plasmon is given for light polarised along b, where the crystal conducts best. That polarisation's ε₁ first rises through zero at 0.78 eV, but with an ε₂ of 17 that is too damped to count as a plasmon. The lowest zero that is sharp, or has little loss, is the plasmon at 12.30 eV.", "Up to 8 eV, the mean ε₂ of the transitions between bands has a local peak of 38 at 1.7 eV. For light polarised along b, the ε₂ of the transitions between bands is already over 1 at 0.3 eV, the lowest energy that is looked at, so no onset is given. A clear window, in which it stays under 1 just above the plasmon, is looked for only where the plasmon lies under 5 eV.", "At 633 nm, by axis, ε is 2.8 + 38i along a, 4.1 + 26i along b and −1.4 + 37i along c. Depending on the polarisation, it reflects 63% along a, 55% along b and 64% along c, a contrast of 8 points by the unrounded values.", "The absorption of a small sphere of it in water has no strong, clear peak between 0.5 and 5 eV, but rises to 77 μm² per μm³ by 5 eV. The sphere's plasmon needs ε₁ near −3.5 and a small ε₂.", "From 1.93 eV to 2.36 eV, ε₁ is negative for one polarisation and positive for another, and that is the widest of several such stretches. But to count as hyperbolic it has to be larger in size than ε₂ in both, and no such range is 0.05 eV wide. Within that stretch it comes nearest at 2.12 eV, where ε is −5.6 + 38i along a, 2.9 + 23i along b and −7.3 + 32i along c."]}, "run_times": {"this_property": ["r²SCAN single point with independent-particle optics (12 atoms, 224 k-points, 101 empty bands): 74 min on 4 vCPUs (AMD EPYC)."]}}